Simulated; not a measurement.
{"formula": "La6PdAg2", "space_group": "Amm2", "property": "magnetic ground state among collinear orders", "method": {"name": "r²SCAN", "program": "dft", "known_error": "On metals with no moment on V to Ni or in an f shell in our tests, it told rightly whether a magnet has a net moment or is an antiferromagnet in 4 of 7, gave moments to 7 of 18 that have no magnetic order, and made weak magnets' moments several times too large. Its competing phases and elements may have used any of our builds. Put on one zero, their energies agreed within 0.13 meV per atom in nine of ten, but about one magnetic run in fifty ended in another state."}, "notes": ["The moments are spins alone, and a site's is that within a sphere whose radius is about 0.4 of its atom's shortest bond.", "A label such as La3 counts that element's sites, in the structure's order."], "caution": "Some of these results are doubtful; see the notes after them.", "values": {"magnetic_order": "ferromagnetic", "kind_of_order_is_decided_in_this_method": false, "net_moment_μB_per_formula_unit": 1.47, "magnetisation_T": 0.063, "site_moments_μB": {"La3": 0.08, "La1": 0.19, "La4": 0.1, "La2": -0.03, "Ag": 0.04}, "spin_polarisation_at_fermi_level_percent": -23, "list_of_orders": [{"order": "parallel spins", "energy_meV_per_magnetic_atom": -2.1}, {"order": "parallel spins on La with the smaller La opposed", "energy_meV_per_magnetic_atom": -0.7}, {"order": "parallel spins (0.1 μB on La)", "energy_meV_per_magnetic_atom": 0}, {"order": "spins opposed in all of the La–La pairs at 3.64 Å", "energy_meV_per_magnetic_atom": 3.8}]}, "structure": {"cell": {"a": 3.988, "b": 15.681, "c": 8.788}, "sites": [["La", "2a", 0, 0, 0], ["La", "2b", 0.5, 0, 0.3371], ["La", "4d", 0, 0.2026, 0.3709], ["La", "4e", 0.5, 0.1251, 0.7019], ["Pd", "2a", 0, 0, 0.5927], ["Ag", "4e", 0.5, 0.1657, 0.0768]], "relaxed_in": "r²SCAN", "starting_structure": "a calculated one from the Alexandria database"}, "ground_state": {"method": "r²SCAN", "program": "dft", "energy_above_hull_meV_per_atom": 37}, "notes_on_the_results": {"notes": ["By their coarse meshes of k-points, the list's energies can be several meV off.", "The polarisation is averaged over about 0.1 eV, and is negative since it favours the minority spin.", "The crystal's relaxation began in space group P-62m with 9 atoms in the primitive cell, and didn't keep that symmetry.", "The magnetic order is undecided, since the lowest states are too close to rank with confidence. One of them has a net moment of 0.7 μB per formula unit, and the values are for another. DFT often gives a metal weak moments that the real one lacks, so this one's may not be real.", "This is the lowest state found from ten collinear starts. The list's distances and energies, per magnetic atom, are from rougher runs with fewer k-points, on the structure relaxed from parallel spins. With the two compared states relaxed and with the full k-points, the best other state lies 7.8 meV per magnetic atom higher. Most of the moment lies outside the spheres of the atoms that count as magnetic, so these energies aren't couplings between those atoms' spins. The list leaves out the state without moments, which lies at +19.2. The atoms that count as magnetic here are half of the La."]}}